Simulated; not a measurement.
{"fragment": "MoBr4", "formula": "MoBr4", "covered_by": "Al*, 16 in the cell, or 14.3 a nm²", "face": "Mo(110)", "about": "Part of a network of reactions for the thermal atomic layer deposition of Mo on itself. The slab was cut from the crystal at rev-vdW-DF2's lattice (a = 3.149 Å), and is 6.7 Å thick, with its lowest 50% of atoms held. In rev-vdW-DF2's tests of this slab with Cl, CO and an adatom, a finer k-mesh than the energies' moved an energy of adsorption by up to 0.03 eV (1.5%), a wider cell (where the site was the same) by 0.02 eV (0.8%), and more held layers by 0.02 eV (0.9%), where the percentages are of those energies' mean size. ", "method": "Plane-wave PAW DFT in our DFT code. rev-vdW-DF2 made the structures and vibrations, from starts that learned potentials proposed, and r²SCAN+rVV10, optB88-vdW and RPBE are single points on those structures. optB88-vdW is close kin to rev-vdW-DF2, so their agreement shows little. RPBE has no dispersion, so it binds large fragments too weakly, to the slab and to each other. A star marks what is adsorbed. Energies are electronic, with no zero-point energy unless they say so. PET-MAD ran with D3 dispersion. The slab is Mo64, with its lowest 32 atoms held, in a cell of 1.12 nm² by 25 Å, with a dipole correction. Its k-mesh is 2×2 shifted for structures and 3×3 for energies, which are extrapolated from a Gaussian smearing of 0.2 eV. Each energy had a search for lower electronic states. rev-vdW-DF2's also tested for a magnet, and the other methods have spin only where it found one. In a bond or a structure the slab's atoms are marked (s) and the layer's (l), and z is from the slab's highest atom under the layer alone. Atoms count as bonded within 1.22 times the sum of their covalent radii plus 0.1 Å, and hollows of different stacking aren't told apart. Wavenumbers are with the slab held still, so by the reduced mass the stretch of a bond to one of its atoms is too low, by up to about half where that atom is much the lighter. The layer is held still too, so the stretch of a heavy atom's bond to one of its light atoms can be several times too low. The layer serves as the surface. Its atoms stay near their places in the lowest arrangement found in which all touch the slab, and none of the slab's moves by over about 1.8 Å. Each energy is taken against that layer alone. Whatever the equation names is added to the whole layer. Whether such a layer would form, or last at a process's temperature, isn't tested here.", "the_layer_alone_in_rev-vdW-DF2": {"copies_by_their_bonds": {"Al to 3 Mo": 16}, "contacts_of_bonding_length_between_copies": {"Al–Al": 48}}, "known_errors": ["Against 9 binding energies of H, O and small molecules on Ru, Rh and Ir, derived from measurements, the mean absolute error was 0.33 eV (29% of the mean size) in rev-vdW-DF2, 0.49 (43%) in r²SCAN+rVV10, 0.33 (29%) in optB88-vdW and 0.29 (25%) in RPBE. In rev-vdW-DF2, all of them were too strong. RPBE's error is mostly that of NH₃ and two alkanes, which it binds too weakly or not at all. In rev-vdW-DF2, 7 differences between them of over 0.2 eV (0.61 on average) were 25% off, and 100% had the right sign. So rev-vdW-DF2 missed our pass mark (0.2 eV and 25%, with differences under 50% off and 85% right in sign). Trends between faces are barely tested. No measured case had a halogen, a precursor or a large ligand, or was on Mo or a compound.", "In all 26 whole reactions that were checked against tabulated enthalpies (of metal halides, carbonyls and RuO₄), all four methods put the way from the gaseous precursor to the film too far uphill, by a mean 1.6 to 1.9 eV a molecule (47% to 57% of the mean size). Their spread doesn't show this error, and how it's shared among the steps is unknown.", "That check is of clean faces. Among spectators only two values were checked, water's binding among O on Ru and CO's barrier to burning among O on Rh (with 0.44 of a layer, against the measured 0.5), and the mean absolute error was 0.18 eV (20% of the mean size) in rev-vdW-DF2, 0.33 (37%) in r²SCAN+rVV10, 0.18 (21%) in optB88-vdW and 0.27 (30%) in RPBE. These are too few for a pass.", "A lower arrangement may exist. A fragment that is no step's reactant has seldom had such a start.", "Of 161 random states and tops on covered faces, a search twice as long from another seed found one lower by over 0.1 eV for 29 (18%), by 1.12 eV at most, and only a higher one for 25. It found one for 1 of the 2 that had none.", "In 14 random cases with no spin in the narrower cells, VASP's r²SCAN+rVV10 gave the saddles' heights over their two ends within 0.008 eV of this program's on average (1.0% of their mean size), and 0.04 eV at worst."], "search": "The learned potential PET-MAD relaxed 112 starts, and then 96 changes to the lowest. The starts brought the free molecule down onto the layer, and as that could bond its centre to the surface, 72 more were docked. Another learned potential relaxed the lowest again, with more starts. DFT relaxed 5 of the proposed structures.", "reaction": "MoBr4(g) → MoBr4*", "its_energy_eV": {"covered": {"rev-vdW-DF2": -3.78, "r²SCAN+rVV10": -3.91, "optB88-vdW": -3.67, "RPBE": -2.04, "range": "1.87 eV, 56% of their mean size (0.24 eV without RPBE)", "signs": "agree"}, "clean": {"rev-vdW-DF2": -6.38, "r²SCAN+rVV10": -6.63, "optB88-vdW": -6.23, "RPBE": -4.08}}, "rise_from_the_clean_face_eV": {"rev-vdW-DF2": 2.61, "r²SCAN+rVV10": 2.72, "optB88-vdW": 2.56, "RPBE": 2.03, "range": "0.69 eV, 28% of their mean size (0.16 eV without RPBE)", "signs": "agree"}, "in_rev-vdW-DF2": {"bonded": "Mo to 4 Al; Br to 2 Al; Br to 1 Al (×3)", "bonded_on_the_clean_face": "Mo to 3 Mo; Br to 3 Mo (×3); Br to 2 Mo", "bonds_to_the_slab_Å": {"Mo1–Al(l)": [2.6, 2.61, 2.77, 2.85], "Br2–Al(l)": [2.78, 2.86], "Br3–Al(l)": [2.77], "Br4–Al(l)": [2.6], "Br5–Al(l)": [2.54]}, "own_bonds_Å": {"Mo1–Br2": 2.65, "Mo1–Br3": 2.59, "Mo1–Br4": 2.61, "Mo1–Br5": 2.63}, "bader_charge_e": -2.89, "bader_charges_e": {"Mo1": -0.42, "Br2": -0.62, "Br3": -0.58, "Br4": -0.62, "Br5": -0.64}, "work_function_eV": {"the_layer_alone": 4.59, "with_it": 4.72}, "moment_of_the_cell_μB": 0.39, "structure_Å": "Mo1 0.00 0.00 4.16; Br2 2.11 1.54 4.59; Br3 -1.93 -1.61 4.79; Br4 1.69 -1.91 4.74; Br5 -1.74 1.88 4.74; Al(l) -1.01 -1.38 2.19; Al(l) 1.61 -1.18 2.24; Al(l) 0.85 1.37 2.12; Al(l) -1.78 1.20 2.29; Al(l) 3.65 1.33 2.20"}, "doubts": ["Some of these results are doubtful; see the notes after them."], "notes_on_the_results": {"doubts": ["On PET-MAD 13 of 112 starts of MoBr4* broke up, so it may split as it lands. Its state is only the lowest that stayed whole.", "In rev-vdW-DF2 4 of 6 starts of MoBr4* on the clean face didn't stay as they were. The lowest of those became Mo* + 4 Br*, 1.16 eV below the given state, which may be short-lived.", "On PET-MAD 110 of 112 starts of MoBr4* on the clean face broke up, so it may split as it lands. Its state is only the lowest that stayed whole."]}, "run_times": ["a search for a fragment's layers with the learned potential PET-MAD (82 atoms): 610 s on 16 vCPUs (AMD EPYC).", "anneals by molecular dynamics, and relaxations with a learned potential, and not DFT (80 atoms): 119 s on one shared H100.", "relaxations with a learned potential, and not DFT, 2 runs (80 to 85 atoms): 1 to 21 s each on one shared H100.", "rev-vdW-DF2 relaxation of a slab in our DFT code, 8 runs (80 to 85 atoms): 33 to 490 s each on 16 vCPUs (AMD EPYC, Intel Xeon).", "rev-vdW-DF2 single point on a slab in our DFT code, with a search for lower electronic states, 5 runs (80 to 85 atoms): 21 to 352 s each on 16 vCPUs (AMD EPYC).", "a search for a fragment's poses with the learned potential PET-MAD (85 atoms): 609 s on 16 vCPUs (AMD EPYC).", "r²SCAN+rVV10 single point on a slab in our DFT code, with a search for lower electronic states, 2 runs (80 to 85 atoms): 193 to 510 s each on 16 vCPUs (AMD EPYC, Intel Xeon).", "optB88-vdW single point on a slab in our DFT code, with a search for lower electronic states, 2 runs (80 to 85 atoms): 53 to 523 s each on 16 vCPUs (AMD EPYC, Intel Xeon).", "RPBE single point on a slab in our DFT code, with a search for lower electronic states, 2 runs (80 to 85 atoms): 50 to 524 s each on 16 vCPUs (AMD EPYC, Intel Xeon).", "rev-vdW-DF2 force constants of an adsorbate by finite differences in our DFT code (85 atoms): 1,573 s on 16 vCPUs (Intel Xeon)."]}